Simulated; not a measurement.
{"material": "A free film of tetragonal (P4₂/nmc) HfO2 with (110) faces, 6 layers of cations thick, at its crystal's own lattice, with 1 × (NH3 taken up) on each face of the cell", "series": ["A free film of tetragonal (P4₂/nmc) HfO2 with (110) faces, 6 layers of cations thick, at its crystal's own lattice, with both faces ended alike. What changes is the ending.", "A free film of HfO2 with faces that come from the fluorite cube's {100}, 6 layers of cations thick, at its crystal's own lattice, with 1 × (NH3 taken up) on each face of the cell. What changes is the phase and its face.", "A free film of a compound in the phase tetragonal (P4₂/nmc) with (110) faces, 6 layers of cations thick, at its crystal's own lattice, with 1 × (NH3 taken up) on each face of the cell. What changes is the compound.", "A free film of tetragonal (P4₂/nmc) HfO2 with (110) faces, 6 layers of cations thick, at its crystal's own lattice, with n × (NH3 taken up) on each face of the cell. What changes is the number n."], "method": "Plane-wave PAW DFT in VASP 6.6.1, with static nuclei and a 600 eV cutoff, on a neutral periodic film of Hf12O24H6N2 with 14 Å of vacuum and a dipole correction. It was cut from the crystal's r²SCAN+rVV10 structure (indexed on a cell of 3.565, 3.565 and 5.157 Å at 90.0°, 90.0° and 90.0°), with a face of 5.042 × 5.157 Å at 90.0°. Energies are on a 2×2 k-mesh that is shifted off Γ. Levels are on a 2×2 one with Γ, which can miss a band's edge, and so are HSE06's energies, as differences from r²SCAN+rVV10's. One-shot HSE06 is HSE06's energy and levels on r²SCAN+rVV10's orbitals, without self-consistency. There is no vibrational energy, substrate or electrode. The learned potential PET-MAD, with an electrostatic term of ours, relaxed 545 arrangements of a face on 1 cut of the crystal, with the inside held, and then 86 whole films. It also relaxed 7 starts made from the forms that like films take at another thickness or strain, in a smaller cell or in a like compound. This film comes from such a start. With steps from PET-MAD, r²SCAN+rVV10 relaxed 7 structures, and this is the lowest that keeps the phase. The others ended +0.05, -1.59, -2.51, -2.52, -2.52 and -2.61 eV from it. One that only DFT keeps may have little or no barrier against leaving its phase. No larger cell was searched, and no other phase unless this film or a like one fell into it. Every atom was free, with no symmetry. The other functionals' values are single points on that structure and on its crystal's. By our own marks, a film keeps its phase if at most a twentieth of its middle layers' bonds break, as few are new, and as vectors they lie within 0.3 Å of the crystal's on average, and keep 40% of the differences between their lengths. A bond that moves by over 1.2 Å counts as broken.", "known_errors": ["r²SCAN+rVV10's adsorption energies of water, with no vibrations, against 10 heats measured on oxides' powders: 39% off on average (our mark is 25%), and 10 are too large in size; the changes between them are 59% off (mark 50%), and 26 of 33 go the right way. This missed our marks.", "r²SCAN+rVV10's adsorption energies of water and ammonia, with no vibrations, against 6 from thermal desorption off single faces of TiO2 and MgO: 24% off on average (our mark is 25%), and 5 are too large in size; the changes between them are 40% off (mark 50%), and 6 of 6 go the right way. This met our marks.", "r²SCAN+rVV10's surface energies with water, against 7 measured on powders: 62% off on average (our mark is 25%), and 0 are too large in size; the changes between them are 92% off (mark 50%), and 13 of 17 go the right way. This missed our marks.", "The crystals' ionisation energies in HSE06, one-shot or self-consistent, against 9 from photoemission on oxides and GaN: 7% off on average (our mark is 10%), and 3 are too large in size; the changes between them are 71% off (mark 50%), and 24 of 27 go the right way. This missed our marks.", "A search with twice the effort, from another seed, found a lower form, by over 0.02 J/m², in 3 of 34 films with an ending or moved ions that keep their phase. The largest gain was 0.09 J/m², or 8% of their mean surface energy.", "The records give the forms so found, but a film with no such start may have missed as much.", "With hydrogen on the faces, the levels depend on which of several nearly tied arrangements is lowest. In 33 of our first 94 watered films with several forms, those within 0.1 eV of each other differed by over 0.5 eV in the vacuum's step, and by up to 1.9 eV, or 30% of an ionisation energy.", "In PBEsol, Quantum ESPRESSO's energies for each area differ from VASP's by 1.1% on average, in 82 of our bare films.", "On average over the 348 of our bare HfO2 films that had both, one-shot HSE06 differs from self-consistent HSE06 by 0.3% in the energy for each area, +0.05 eV (+0.6%) in the ionisation energy and +0.13 eV (+2.5%) in the gap.", "Another code, our DFT code, with its own PAW files, puts the polar, antipolar and tetragonal crystals' r²SCAN+rVV10 energies over the monoclinic's within 2.1 meV per cation of VASP's, and within 3.5%."], "doubts": ["Some of these results are doubtful; see the notes after them."], "thickness_at_the_crystal's_density_nm": 1.51, "r²SCAN+rVV10_phase": "Of the 48 bonds that its middle has as cut, it has broken 0, and it has made 0 new. As vectors they lie 0.14 Å from the crystal's, and have 93% of the differences between their lengths. The coordination there is 6.5. So it keeps its phase. It is only metastable, as another film that was found lies 2.61 eV a cell (218 meV per cation) lower in r²SCAN+rVV10, at the same lattice. Of the 48 bonds that that one's middle has as cut, it has broken 6, and it has made 0 new. As vectors they lie 0.73 Å from the crystal's, and have 46% of the differences between their lengths. The coordination there is 6.7. So it has left its phase, as it was cut. Of the compound's crystals that we calculated, each turned and strained to fit, the nearest to its middle is monoclinic (P2₁/c), with the atoms a root-mean-square 0.11 Å off, and the next is non-polar orthorhombic (Pbcn), at 0.36 Å.", "energies": {"about": "The film's energy over that of its crystal and the gases, for the area of its two faces, so it's their mean. The cell takes up 2 NH3, as free molecules at 0 K.", "surface_energy_J_per_m2": {"r²SCAN+rVV10": 1.412, "r²SCAN": 1.264, "PBEsol": 1.143, "LDA": 1.117, "one-shot HSE06": 1.214, "HSE06": 1.208, "spread_as_percent_of_the_main_value": 21}, "the_compound's_usual_phase": "monoclinic (P2₁/c)", "the_film's_energy_over_that_phase's_crystal_and_the_gases_meV_per_cation": {"r²SCAN+rVV10": 509.6, "r²SCAN": 489.5, "PBEsol": 443.9, "LDA": 416.7, "one-shot HSE06": 483.9, "HSE06": 481.6}, "its_own_crystal's_part_of_that_meV_per_cation": {"r²SCAN+rVV10": 127.8, "r²SCAN": 147.5, "PBEsol": 134.8, "LDA": 114.6, "one-shot HSE06": 155.5, "HSE06": 154.7}, "coverage": "3.85 × (NH3 taken up) per nm²", "energy_of_the_change_from_the_bare_film_eV": {"for": "each (NH3 taken up)", "r²SCAN+rVV10": -1.419, "r²SCAN": -1.194, "PBEsol": -1.268, "LDA": -1.845, "one-shot HSE06": -1.057, "HSE06": -1.061, "methods_agree_on_the_sign": "yes"}}, "r²SCAN+rVV10_stress": {"about": "The film's stress beyond its crystal's, as the mean of its two faces. It's positive where a face would shrink, and x is along the cell's first axis.", "surface_stress_N_per_m": {"xx": -1.09, "yy": -0.03, "xy": 0.01}}, "levels_eV": {"the_top's_vacuum_over_the_bottom's": {"r²SCAN+rVV10": -0.02, "r²SCAN": -0.02, "PBEsol": -0.02, "LDA": -0.02, "HSE06": -0.02}, "about_the_edges": "Against the vacuum beside each face. The film's own edges are its last filled and first empty levels, wherever in the film they lie. The crystal's edges are those of the bulk, placed by the mean potential at the middle layers' cations, so they leave out surface states and confinement.", "the_film's_own_edges": {"r²SCAN+rVV10": {"top": {"ionisation_energy": 6.22, "electron_affinity": 1.72}, "bottom": {"ionisation_energy": 6.24, "electron_affinity": 1.74}, "gap": 4.5}, "one-shot HSE06": {"top": {"ionisation_energy": 6.95, "electron_affinity": 1.32}, "bottom": {"ionisation_energy": 6.97, "electron_affinity": 1.34}, "gap": 5.63}, "HSE06": {"top": {"ionisation_energy": 6.9, "electron_affinity": 1.39}, "bottom": {"ionisation_energy": 6.92, "electron_affinity": 1.41}, "gap": 5.51}}, "the_crystal's_edges": {"r²SCAN+rVV10": {"top": {"ionisation_energy": 6.73, "electron_affinity": 1.56}, "bottom": {"ionisation_energy": 6.75, "electron_affinity": 1.58}, "gap": 5.17}, "one-shot HSE06": {"top": {"ionisation_energy": 7.45, "electron_affinity": 1.1}, "bottom": {"ionisation_energy": 7.46, "electron_affinity": 1.12}, "gap": 6.34}, "HSE06": {"top": {"ionisation_energy": 7.45, "electron_affinity": 1.2}, "bottom": {"ionisation_energy": 7.46, "electron_affinity": 1.22}, "gap": 6.24}}, "change_in_the_crystal's_ionisation_energy_from_the_bare_film_as_the_faces'_mean": {"r²SCAN+rVV10": -1.56, "one-shot HSE06": -1.56, "HSE06": -1.58, "methods_agree_on_the_sign": "yes"}}, "r²SCAN+rVV10_structure": {"about": "Coordinations are Hoppe's effective ones, with their weighted bond lengths. An anion's charge is Bader's, with its hydrogens'. A face's anions are those down to 1.2 Å under its outer layer of cations.", "space_group_within_0.05_A": "P2_1", "its_cut_leaves_two_like_faces": true, "the_crystal": {"coordination": 6.8, "bond_A": 2.143, "bader_charge_e": 2.67, "anions": ["8 O on 4 cations at 2.21 Å, -1.33 e"]}, "layers_of_cations_from_the_top": {"coordination": [6.2, 6.9, 6.5, 6.5, 6.9, 6.2], "bond_A": [2.121, 2.153, 2.132, 2.133, 2.153, 2.121], "bader_charge_e": [2.62, 2.67, 2.66, 2.66, 2.67, 2.62]}, "spacings_between_them_A": [2.559, 2.507, 2.556, 2.507, 2.559], "their_changes_from_the_crystal's_percent": [1.5, -0.6, 1.4, -0.5, 1.5], "each_face's_anions_and_any_foreign_ones_inside": {"top": ["1 NH2 on 2 cations at 2.30 Å, -0.62 e", "1 O on 2 cations at 2.01 Å, -1.26 e", "1 O on 3 cations at 2.12 Å, -1.34 e", "1 OH on 2 cations at 2.11 Å, -0.67 e"], "bottom": ["1 NH2 on 2 cations at 2.30 Å, -0.62 e", "1 O on 2 cations at 2.01 Å, -1.26 e", "1 O on 3 cations at 2.12 Å, -1.34 e", "1 OH on 2 cations at 2.11 Å, -0.67 e"]}, "cell_A": [[5.042, 0.0, 0.0], [0.0, 5.157, 0.0], [0.0, 0.0, 30.9]], "fractional_positions": {"H": "0.7420 0.3174 0.7736; 0.5252 0.9828 0.7596; 0.9170 0.5247 0.7476; 0.4165 0.4767 0.2524; 0.0249 0.0188 0.2404; 0.2414 0.6841 0.2264", "O": "0.6592 0.8940 0.7433; 0.1794 0.7869 0.7397; 0.2111 0.3368 0.6797; 0.7522 0.7483 0.6657; 0.2451 0.8301 0.6584; 0.7363 0.2482 0.6572; 0.2515 0.2270 0.5886; 0.7737 0.7978 0.5817; 0.2670 0.7165 0.5802; 0.7685 0.3061 0.5782; 0.2612 0.3034 0.5033; 0.2683 0.8121 0.5007; 0.7691 0.1884 0.4993; 0.7603 0.6971 0.4966; 0.2682 0.6948 0.4218; 0.7662 0.2846 0.4198; 0.2730 0.2031 0.4182; 0.7510 0.7741 0.4113; 0.2358 0.7526 0.3428; 0.7447 0.1713 0.3417; 0.2518 0.2525 0.3342; 0.7107 0.6644 0.3203; 0.6794 0.2139 0.2603; 0.1594 0.1078 0.2565", "N": "0.7885 0.3723 0.7429; 0.2880 0.6290 0.2571", "Hf": "0.4620 0.6032 0.7067; 0.9633 0.0380 0.7039; 0.0053 0.5149 0.6252; 0.5255 0.0066 0.6198; 0.0292 0.0178 0.5426; 0.5159 0.5158 0.5402; 0.0158 0.4851 0.4599; 0.5287 0.9834 0.4574; 0.0249 0.9943 0.3802; 0.5049 0.4861 0.3748; 0.4628 0.9632 0.2961; 0.9618 0.3980 0.2933"}}, "notes_on_the_results": {"doubts": ["Any faces with which it leaves its phase are passed over, so its faces needn't be those that it has at other thicknesses.", "No barrier towards the lower film was calculated, so this one may only rest on a shoulder on the way there.", "The bare film keeps this phase only while its symmetry is held, and the ending's energy counts from that held film."]}, "run_times": ["a crystal's r²SCAN+rVV10 relaxation in VASP, with steps from PET-MAD, 6 runs (12 atoms): 264 to 519 s each on 8 vCPUs (AMD EPYC).", "a search of the faces with the learned potential PET-MAD, 5 runs (36 to 44 atoms): 243 to 581 s each on 16 vCPUs (AMD EPYC, Intel Xeon).", "a film's r²SCAN+rVV10 relaxation in VASP, with steps from PET-MAD, 23 runs (36 to 44 atoms): 442 to 2,244 s each on 16 vCPUs (AMD EPYC, Intel Xeon).", "relaxations with the learned potential PET-MAD, 5 runs (36 to 44 atoms): 44 to 121 s each on 8 vCPUs (AMD EPYC, Intel Xeon).", "a film's single points in VASP, in r²SCAN+rVV10, r²SCAN, PBEsol and the LDA, with Bader's charges by critic2, 2 runs (36 to 44 atoms): 549 to 599 s each on 16 vCPUs (AMD EPYC).", "a film's one-shot HSE06 single point in VASP, after one in r²SCAN+rVV10, 2 runs (36 to 44 atoms): 351 to 695 s each on 16 vCPUs (AMD EPYC, Intel Xeon).", "a film's HSE06 single point in VASP, after one in r²SCAN+rVV10, 2 runs (36 to 44 atoms): 1,329 to 2,361 s each on 32 vCPUs (AMD EPYC).", "a crystal's single points in VASP, in r²SCAN+rVV10, r²SCAN, PBEsol and the LDA, with Bader's charges by critic2, 2 runs (12 atoms): 212 to 288 s each on 8 vCPUs (AMD EPYC).", "a crystal's one-shot HSE06 single point in VASP, after one in r²SCAN+rVV10, 3 runs (12 atoms): 132 to 157 s each on 8 vCPUs (AMD EPYC).", "a crystal's HSE06 single point in VASP, after one in r²SCAN+rVV10 (12 atoms): 391 s on 16 vCPUs (Intel Xeon).", "a crystal's HSE06 single point in VASP, after one in r²SCAN+rVV10, 2 runs (12 atoms): 583 to 947 s each on 32 vCPUs (AMD EPYC).", "a crystal's r²SCAN+rVV10 relaxation in VASP, with steps from PET-MAD, 3 runs (12 to 24 atoms): 415 to 482 s each on 16 vCPUs (AMD EPYC).", "a crystal's single points in VASP, in r²SCAN+rVV10, r²SCAN, PBEsol and the LDA, with Bader's charges by critic2 (12 atoms): 176 s on 16 vCPUs (AMD EPYC).", "a molecule's r²SCAN+rVV10 relaxation in VASP, and its single points in the other functionals (4 atoms): 344 s on 16 vCPUs (Intel Xeon)."]}